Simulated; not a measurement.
{"material": "amorphous SiO₂/largely crystalline HfO₂ with an oxide layer of 50% Tb and 50% W", "family": "dipole layers between amorphous silica and largely crystalline hafnia", "design": {"dopant": "W", "codopant": "Tb", "share": 50}, "added_cations_1e14_per_cm2": {"Tb": 3.63, "W": 3.63}, "method": "Learned potentials made this structure. NEP89 quenched the two films, and PET-MAD relaxed them, and then, with every mass set to 25 u, melted the middle of the stack at 5000 K, held it at 3200 K for 4.5 ps, cooled it to 1400 K in 9 ps and then to 100 K, and relaxed it. r²SCAN in our DFT code at 500 eV (PAW, Γ point, dipole correction) then relaxed it for up to 12 steps, towards 0.12 eV/Å. Atoms tagged 0 stayed where the potentials put them, and those tagged 2 moved as one body. The undoped stacks' and crystalline oxides' values were calculated beforehand in our DFT code, with the same PAW files. A threshold shift is the vacuum step of a blank, which is the same stack with a layer of HfO₂, less this stack's. The learned potential is poor for open 4f shells, so it melted Y in place of Tb, and only the DFT relaxation tells the two apart. There Tb is trivalent, with its 4f electrons held in the core, so their levels are left out of the gap.", "check_against_measurements": "This method missed its check: for six elements, differences between mean shifts were 0.32 V off, where 0.25 was allowed and predicting no change gives 0.44. That supports a large change's direction, and not its size. The other quantities are unchecked. No measured shift was compared for Tb. No measured shift was compared for W.", "limits": "There is no silicon channel, gate metal or fixed charge, and the layer was put at the interface by hand. The potentials have no explicit long-range electrostatics. PET-MAD's energies favour large dipoles more than r²SCAN's do, so it probably exaggerates differences between layers. The slab's free faces can set its gap. The melt's height is fixed by an assumed volume for each oxide, which the added thickness mostly repeats.", "note": "This is one small glass. Its step scatters from glass to glass by 0.6 to 1.2 V, depending on the layer, so only the mean of many is a prediction. A state's shares are as our DFT code divides it among the atoms, and another division would give other shares.", "caution": "Some of these results are doubtful; see the notes after them.", "zero_of_the_shifts": "The blank only adds HfO₂ to HfO₂, which should shift nothing, yet its vacuum step lies 0.26 ± 0.05 V from that of the stack with no layer, for an unknown cause. So the zero of these shifts is unsure by about that much, and those from the blank were mostly more negative than the measured ones. This layer's mean shift is negative from the blank and positive from the stack with no layer, so the calculation doesn't show which way it moves a threshold.", "threshold_shift_of_all_cells_V": {"mean": -0.208, "standard_error": 0.063, "cells": 125, "mean_from_the_stack_with_no_layer": 0.048}, "r2SCAN": {"vacuum_step_hafnia_less_silica_eV": -1.083, "slab_gap_eV": 3.374, "highest_filled_state_shares": {"Si": 0.0, "O": 0.95, "Hf": 0.02, "Tb": 0.02, "W": 0.0}, "lowest_empty_state_shares": {"Si": 0.0, "O": 0.39, "Hf": 0.09, "Tb": 0.01, "W": 0.51}, "threshold_shift_V": -0.444, "largest_force_left_eV_per_angstrom": 0.367, "dopants": {"Tb": {"effective_coordination_number": 5.79, "oxygen_bond_angstrom": 2.322, "share_of_its_oxygens_on_Si": 0.26, "share_of_its_oxygens_on_Hf": 0.74}, "W": {"effective_coordination_number": 4.32, "oxygen_bond_angstrom": 1.82, "share_of_its_oxygens_on_Si": 0.05, "share_of_its_oxygens_on_Hf": 0.68}}, "Si_O_Si_bridges": 43, "oxygens_on_one_Si": 10, "O_O_bonds": 0}, "structure_from_the_learned_potentials": {"cell_angstrom": [10.5, 10.5, 30.0], "elements": "Si Si O O Si O Si O Si Si O O O O O O Si O O Si O O Si O O O O O Si O O O O Si O O Si Si O O Si O Si Si O O Si Si O O O O O O Si O O O O O O O Si O O Si O Si Si O O Si O O O Hf Hf O Hf Hf O Hf Hf O O O O O O Hf O O O O O O O O O Hf Hf O O O Hf Hf O O O Hf O O O O Hf O Hf O O Hf Hf O Hf Hf Hf Hf O O O O O Hf O Hf O O O O O Hf O O O Hf Tb O O O O O Tb O O W O O Tb O O O W O W O O O Tb W O O", "tags": "10101111000111100010000110110000000110011110001110101001110001100001000111221222111212212211122122212112111212222121112212112121112222112121112211111111111111111111111111", "positions_angstrom": [[9.955, 4.952, 10.886], [3.743, 7.962, 6.268], [3.808, 0.389, 17.486], [6.683, 7.696, 8.163], [8.448, 8.566, 15.228], [1.25, 7.914, 9.564], [5.656, 9.63, 12.084], [2.706, 5.627, 9.287], [7.82, 4.75, 7.321], [2.595, 2.684, 7.597], [5.491, 1.182, 6.434], [2.816, 3.0, 16.328], [6.37, 3.66, 11.537], [5.492, 0.491, 12.93], [5.719, 9.876, 10.504], [7.615, 5.301, 8.839], [2.109, 6.927, 8.577], [10.08, 1.79, 8.433], [6.329, 6.343, 10.684], [6.416, 6.373, 9.047], [4.412, 10.348, 8.396], [3.906, 3.559, 7.916], [4.159, 0.345, 6.86], [7.076, 8.877, 12.434], [3.107, 0.9, 14.229], [9.396, 4.462, 7.157], [4.51, 1.637, 10.668], [1.267, 9.774, 12.772], [6.806, 7.455, 6.551], [1.114, 6.364, 7.445], [6.284, 1.548, 8.93], [2.072, 2.208, 9.033], [2.573, 7.153, 5.416], [4.028, 4.717, 9.037], [5.128, 5.672, 8.384], [10.472, 3.568, 10.25], [10.12, 7.704, 9.62], [6.64, 1.864, 7.365], [7.368, 5.939, 6.295], [0.456, 5.318, 12.131], [0.307, 0.488, 12.35], [8.502, 4.987, 11.584], [8.73, 9.022, 12.28], [9.496, 8.738, 6.623], [3.752, 9.564, 5.968], [1.523, 3.654, 6.924], [4.596, 1.468, 13.886], [0.562, 2.165, 9.676], [4.159, 4.162, 10.542], [0.493, 5.216, 5.228], [3.964, 6.88, 14.861], [6.892, 3.44, 7.088], [0.653, 1.106, 10.874], [9.544, 8.254, 8.184], [1.056, 6.641, 5.853], [10.0, 6.097, 9.758], [9.141, 8.447, 13.745], [9.317, 8.283, 10.937], [3.296, 7.754, 7.832], [2.926, 1.389, 6.706], [8.011, 1.134, 6.968], [9.218, 0.043, 12.198], [4.873, 3.03, 11.437], [10.473, 7.84, 5.67], [5.292, 7.533, 5.935], [9.605, 1.288, 6.939], [10.063, 10.273, 6.558], [5.18, 0.605, 9.615], [0.107, 3.94, 6.22], [7.954, 8.522, 6.081], [10.096, 2.412, 5.831], [6.913, 5.19, 11.752], [0.274, 3.897, 18.78], [7.25, 7.416, 15.267], [2.004, 4.01, 22.955], [8.724, 0.508, 24.337], [7.125, 5.481, 19.406], [4.722, 7.514, 22.762], [3.477, 0.511, 24.347], [6.138, 2.26, 23.236], [5.291, 6.395, 18.775], [9.006, 7.835, 20.84], [1.677, 4.259, 17.408], [9.975, 4.013, 22.751], [0.292, 2.258, 21.048], [9.974, 0.511, 22.755], [4.773, 2.264, 24.713], [3.194, 8.519, 19.047], [4.723, 0.514, 22.759], [0.891, 5.761, 23.237], [0.736, 5.528, 16.143], [1.385, 0.321, 16.237], [3.297, 6.222, 20.656], [9.972, 7.512, 22.752], [2.003, 7.512, 22.957], [5.408, 10.254, 20.26], [10.021, 2.263, 24.711], [7.581, 9.262, 24.761], [7.581, 5.756, 24.766], [4.359, 4.603, 20.346], [6.138, 9.261, 23.239], [6.648, 2.126, 21.069], [5.494, 5.07, 16.269], [2.33, 2.261, 24.772], [5.91, 10.356, 16.359], [10.005, 4.199, 20.71], [6.095, 1.352, 18.103], [2.332, 9.261, 24.771], [0.178, 2.791, 16.588], [3.476, 7.511, 24.349], [7.253, 0.51, 22.945], [4.723, 4.018, 22.761], [2.003, 0.511, 22.959], [3.434, 4.506, 18.34], [0.89, 2.26, 23.24], [4.988, 9.27, 15.042], [5.564, 7.455, 14.031], [8.646, 5.731, 20.762], [10.022, 9.257, 24.711], [8.727, 7.507, 24.338], [10.189, 6.785, 17.431], [7.58, 2.258, 24.76], [10.344, 0.321, 20.501], [5.316, 8.307, 19.47], [0.889, 9.26, 23.24], [1.532, 2.008, 15.012], [7.253, 4.011, 22.946], [0.812, 9.077, 21.118], [9.361, 5.341, 14.369], [8.447, 5.803, 17.606], [7.25, 7.508, 22.953], [3.476, 4.01, 24.348], [10.022, 5.758, 24.708], [8.726, 4.008, 24.336], [0.757, 5.726, 21.084], [1.211, 10.444, 18.919], [4.773, 5.761, 24.723], [5.853, 3.821, 19.09], [2.33, 5.761, 24.768], [1.79, 7.32, 20.086], [5.652, 8.851, 17.682], [5.992, 5.478, 21.111], [4.775, 9.263, 24.717], [6.136, 5.758, 23.244], [2.666, 8.913, 14.154], [2.432, 8.465, 16.525], [1.349, 7.053, 14.023], [5.383, 1.674, 15.311], [0.34, 1.631, 13.5], [9.364, 1.209, 18.598], [3.913, 6.657, 17.079], [1.571, 3.968, 14.221], [1.649, 6.361, 18.25], [5.548, 1.513, 19.857], [8.707, 9.787, 20.659], [8.451, 3.648, 19.349], [7.505, 5.174, 15.59], [6.491, 5.746, 13.234], [7.716, 9.95, 15.649], [7.194, 7.658, 19.94], [9.285, 2.807, 17.877], [4.002, 2.373, 20.163], [0.596, 5.456, 13.98], [4.554, 8.532, 12.575], [10.208, 7.619, 19.27], [7.952, 3.104, 16.722], [4.908, 3.205, 17.082], [2.308, 9.98, 17.559], [4.394, 2.823, 12.984], [9.64, 8.224, 16.265]]}, "structure_after_r2SCAN": {"cell_angstrom": [10.5, 10.5, 30.0], "elements": "Si Si O O Si O Si O Si Si O O O O O O Si O O Si O O Si O O O O O Si O O O O Si O O Si Si O O Si O Si Si O O Si Si O O O O O O Si O O O O O O O Si O O Si O Si Si O O Si O O O Hf Hf O Hf Hf O Hf Hf O O O O O O Hf O O O O O O O O O Hf Hf O O O Hf Hf O O O Hf O O O O Hf O Hf O O Hf Hf O Hf Hf Hf Hf O O O O O Hf O Hf O O O O O Hf O O O Hf Tb O O O O O Tb O O W O O Tb O O O W O W O O O Tb W O O", "tags": "10101111000111100010000110110000000110011110001110101001110001100001000111221222111212212211122122212112111212222121112212112121112222112121112211111111111111111111111111", "positions_angstrom": [[10.091, 4.947, 10.798], [3.743, 7.962, 6.268], [4.213, 0.321, 17.186], [6.683, 7.696, 8.163], [8.707, 8.271, 15.148], [1.284, 7.934, 9.548], [5.873, 9.594, 11.973], [2.711, 5.628, 9.296], [7.82, 4.75, 7.321], [2.595, 2.684, 7.597], [5.491, 1.182, 6.434], [3.253, 2.897, 16.019], [6.532, 3.603, 11.202], [5.913, 0.453, 12.814], [5.898, 9.85, 10.397], [7.615, 5.301, 8.839], [2.109, 6.927, 8.577], [10.08, 1.79, 8.433], [6.392, 6.337, 10.686], [6.416, 6.373, 9.047], [4.412, 10.348, 8.396], [3.906, 3.559, 7.916], [4.159, 0.345, 6.86], [7.232, 8.736, 12.341], [3.497, 0.827, 13.929], [9.396, 4.462, 7.157], [4.549, 1.57, 10.694], [1.363, 9.739, 12.692], [6.806, 7.455, 6.551], [1.114, 6.364, 7.445], [6.284, 1.548, 8.93], [2.072, 2.208, 9.033], [2.573, 7.153, 5.416], [4.028, 4.717, 9.037], [5.128, 5.672, 8.384], [10.529, 3.528, 10.216], [10.168, 7.682, 9.574], [6.64, 1.864, 7.365], [7.368, 5.939, 6.295], [0.652, 5.337, 11.954], [0.386, 0.443, 12.315], [8.653, 4.961, 11.51], [8.881, 8.936, 12.253], [9.496, 8.738, 6.623], [3.752, 9.564, 5.968], [1.523, 3.654, 6.924], [5.016, 1.391, 13.801], [0.576, 2.12, 9.664], [4.196, 4.118, 10.536], [0.493, 5.216, 5.228], [4.313, 6.63, 14.543], [6.892, 3.44, 7.088], [0.633, 1.002, 10.797], [9.544, 8.254, 8.184], [1.056, 6.641, 5.853], [10.065, 6.072, 9.652], [9.334, 8.236, 13.633], [9.413, 8.265, 10.88], [3.296, 7.754, 7.832], [2.926, 1.389, 6.706], [8.011, 1.134, 6.968], [9.294, -0.02, 12.28], [5.024, 2.994, 11.36], [10.473, 7.84, 5.67], [5.292, 7.533, 5.935], [9.605, 1.288, 6.939], [10.063, 10.273, 6.558], [5.216, 0.57, 9.604], [0.107, 3.94, 6.22], [7.954, 8.522, 6.081], [10.096, 2.412, 5.831], [7.062, 5.093, 11.598], [0.475, 4.162, 18.266], [7.47, 7.161, 15.097], [2.567, 3.98, 22.512], [9.286, 0.478, 23.894], [7.613, 5.288, 19.006], [5.285, 7.484, 22.318], [4.04, 0.481, 23.903], [6.701, 2.23, 22.793], [5.765, 6.081, 18.367], [9.344, 7.722, 20.425], [2.175, 4.117, 17.162], [10.537, 3.983, 22.307], [0.827, 2.228, 20.576], [10.536, 0.482, 22.311], [5.336, 2.234, 24.27], [3.474, 8.595, 18.77], [5.286, 0.484, 22.315], [1.453, 5.731, 22.793], [1.326, 5.39, 15.844], [1.877, 0.079, 15.807], [3.994, 6.417, 20.168], [10.535, 7.482, 22.308], [2.566, 7.483, 22.513], [6.053, 9.592, 20.392], [10.584, 2.233, 24.267], [8.144, 9.232, 24.317], [8.143, 5.726, 24.322], [4.852, 4.494, 20.071], [6.701, 9.231, 22.795], [7.101, 1.909, 20.713], [5.774, 4.705, 16.112], [2.893, 2.231, 24.329], [6.195, 10.013, 16.332], [10.507, 4.138, 20.296], [6.467, 0.909, 18.159], [2.894, 9.231, 24.328], [0.666, 2.631, 16.395], [4.038, 7.481, 23.905], [7.815, 0.48, 22.502], [5.286, 3.988, 22.318], [2.566, 0.481, 22.515], [3.732, 4.07, 18.393], [1.453, 2.23, 22.797], [5.313, 9.039, 14.916], [5.836, 7.357, 13.749], [9.133, 5.606, 20.413], [10.585, 9.227, 24.268], [9.29, 7.477, 23.894], [10.615, 6.426, 17.18], [8.142, 2.228, 24.316], [10.795, 0.264, 20.103], [5.577, 7.736, 19.482], [1.452, 9.23, 22.796], [1.927, 1.893, 14.76], [7.816, 3.981, 22.503], [1.373, 9.096, 20.692], [9.778, 5.182, 14.314], [8.808, 5.512, 17.262], [7.812, 7.479, 22.51], [4.038, 3.98, 23.904], [10.584, 5.728, 24.264], [9.289, 3.978, 23.892], [1.384, 5.587, 20.674], [1.577, 10.478, 18.493], [5.335, 5.732, 24.279], [6.289, 3.714, 18.945], [2.892, 5.731, 24.324], [2.219, 7.276, 19.722], [5.746, 8.516, 17.602], [6.43, 5.616, 20.733], [5.337, 9.233, 24.274], [6.698, 5.728, 22.801], [2.87, 8.892, 13.981], [2.821, 8.306, 16.268], [1.707, 6.959, 13.778], [5.772, 1.43, 15.246], [0.53, 1.628, 13.405], [9.747, 1.098, 18.269], [4.391, 6.617, 16.72], [1.978, 3.846, 13.85], [2.222, 6.216, 17.936], [5.936, 0.89, 19.891], [9.188, 9.673, 20.305], [8.868, 3.431, 19.107], [7.708, 4.897, 15.233], [6.696, 5.522, 13.122], [8.033, 9.641, 15.667], [7.657, 7.468, 19.434], [9.649, 2.697, 17.56], [4.473, 1.884, 19.937], [0.982, 5.344, 13.791], [4.712, 8.558, 12.433], [10.679, 7.435, 18.939], [8.298, 2.841, 16.426], [5.27, 2.86, 17.064], [2.748, 9.838, 17.287], [4.863, 2.81, 12.975], [9.955, 7.857, 16.082]]}, "notes_on_the_results": {"known_limit": "Where our DFT code holds a lanthanide's 4f shell in the core, it uses pslibrary's PAW files with an added f projector. That projector was set by agreement with VASP, so a repeat in VASP isn't wholly independent. "}, "run_times": ["melt and quench of 2 cells with the learned potential PET-MAD, 64 runs (170 atoms): 2,822 to 5,839 s each on 4 vCPUs (AMD EPYC, Intel Xeon).", "r²SCAN relaxation in our DFT code, 128 runs (170 atoms): 163 to 1,241 s each on 16 vCPUs (AMD EPYC, Intel Xeon).", "HSE06 single point in our DFT code, 3 runs (170 atoms): 606 to 1,069 s each on 16 vCPUs (AMD EPYC, Intel Xeon)."]}